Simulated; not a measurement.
{"formula": "PuS2Cl2", "space_group": "C2/m", "property": "magnetic ground state among collinear orders", "method": {"name": "r²SCAN+rVV10", "program": "dft", "known_error": "On compounds of Ce, Yb and the actinides in our tests, it told rightly whether a magnet has a net moment or is an antiferromagnet in 29 of 41, and gave moments to 30 of 43 that have no magnetic order."}, "notes": ["The moments are spins alone, and a site's is that within a sphere whose radius is about 0.4 of its atom's shortest bond.", "A label such as S1 counts that element's sites, in the structure's order.", "The values with spin–orbit coupling rest on a further run, with no atom moved and the spins started along c. All the others leave it out. A small change in an actinide's spin doesn't show that the coupling matters little.", "A partly filled 5f shell has several states in r²SCAN, and a calculation can end in one that is up to 0.1 eV per atom above the lowest, with another gap and another ranking of the magnetic orders.", "The moments on plutonium are the spins alone, without the orbital moment, which opposes the spin and is usually as large or larger. The real moments on plutonium, and their order, may be quite different, or they may vanish. With five 5f electrons plutonium's real moment is about 1 μB at most, and with six it is zero, so a larger spin here doesn't mean a larger real moment.", "r²SCAN puts the filled 5f levels of plutonium too high and the empty ones too low, so the real gap may be much wider than r²SCAN's, as it was by 1.5 to 2 eV in our tests of three dioxides."], "caution": "Some of these results are doubtful; see the notes after them.", "values": {"magnetic_order": "antiferromagnetic", "kind_of_order_is_decided_in_this_method": false, "net_moment_μB_per_formula_unit": 0.0, "site_moments_μB": {"Pu": [4.11, -4.11], "S1": [0.09, -0.09], "S2": [0.09, -0.09]}, "with_spin_orbit": {"sizes_of_spin_moments_μB": {"Pu": 3.9}}, "without_it_on_the_same_k_points": {"sizes_of_spin_moments_μB": {"Pu": 4.11}}, "list_of_orders_from_another_structure_or_filling": [{"order": "the ground state's order (spins opposed in none of the Pu–Pu pairs at 3.80 Å, half at 4.20 Å, none at 6.73 Å and half at 6.76 Å)", "energy_meV_per_magnetic_atom": -92}, {"order": "spins opposed in none of the Pu–Pu pairs at 3.80 Å, half at 4.20 Å, all at 6.73 Å and half at 6.76 Å", "energy_meV_per_magnetic_atom": -90}, {"order": "spins opposed in all of the Pu–Pu pairs at 3.80 Å, none at 4.20 Å, all at 6.73 Å and all at 6.76 Å", "energy_meV_per_magnetic_atom": -78}, {"order": "spins opposed in all of the Pu–Pu pairs at 3.80 Å, none at 4.20 Å, none at 6.73 Å and none at 6.76 Å", "energy_meV_per_magnetic_atom": -78}, {"order": "parallel spins", "energy_meV_per_magnetic_atom": 0}]}, "structure": {"cell": {"a": 6.846, "b": 12.557, "c": 6.69, "beta": 113.5}, "sites": [["Pu", "4g", 0, 0.1505, 0], ["S", "4i", 0.13, 0, 0.3277], ["S", "4i", 0.3233, 0, 0.1619], ["Cl", "8j", 0.2718, 0.3011, 0.2453]], "relaxed_in": "r²SCAN+rVV10", "starting_structure": "a calculated one from the Alexandria database"}, "ground_state": {"method": "r²SCAN+rVV10", "program": "dft", "energy_above_hull_meV_per_atom": 51}, "notes_on_the_results": {"notes": ["By their coarse meshes of k-points, the list's energies can be several meV off.", "The magnetic order is undecided, since the lowest states are too close to rank with confidence. One of them has a net moment of 4.0 μB per formula unit, and the values are for another. Spins are parallel out to 3.78 Å, and opposed in half of the Pu–Pu pairs at 4.24 Å. The spins form (110) layers 1.7 to 3.9 Å apart, two up and two down.", "This is the lowest state found from 19 collinear starts. The list's distances and energies, per Pu, are from rougher runs with fewer k-points, on the structure to which parallel spins first relaxed. With the two compared states relaxed and with the full k-points, this state lies 0.2 meV per Pu below parallel spins. The gap depends on the order: in r²SCAN+rVV10 and on the same k-points, another state, with a net moment of 4.0 μB per formula unit, has a gap that is 0.10 eV narrower. The list leaves out further states, from −77 up.", "Parallel spins gain 114 meV per Pu in another structure, to which an opposed order led, and the comparison allows for that. Much of that gain may come from another filling of the f orbitals, and not from the atoms' moves.", "The list is from before parallel spins gained 114 meV per Pu, so its differences hold much of that gain, and aren't couplings of the spins."]}}